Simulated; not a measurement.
{"formula": "Li2PbCuF8", "space_group": "Cmmm", "property": "electric field gradients and quadrupole couplings", "method": {"name": "r²SCAN+U (U = 3 eV on Cu)", "program": "dft", "known_error": "In our tests on 74 crystals, none a known magnet or with a U, 83 quadrupole couplings lay typically 10% from the measured ones, but small ones can be far off, and in four salts with nearly degenerate d orbitals Fe's Mössbauer splittings were mostly 1.6 to 3 times too large."}, "notes": ["The gradients are for atoms at rest. Vzz is the tensor's principal value of largest size. A coupling is the size of eQVzz/h, for the isotope's tabulated quadrupole moment Q (Stone, IAEA, INDC(NDS)-0833, 2021). A site's number counts its element's sites in the structure's order.", "Spin–orbit coupling is left out, which can move the gradients at and beside Pb. In our tests it moved some heavy elements' by next to nothing, and Bi's in Bi₂Se₃ by over half.", "We haven't compared a gradient at Pb with measurement, so the known error doesn't cover it.", "The gradients are those of the magnetic state, whose order, uneven filling of the orbitals or slight distortion can give a site a gradient or an asymmetry that the structure's symmetry forbids. Where it makes a site's atoms differ, the largest is given. An NQR line leaves out the hyperfine field of that order, which would split it.", "The remaining notes are on the crystal's structure and ground state.", "In our tests on five chlorides and bromides, the gap in r²SCAN with a U was up to 1.5 eV too narrow. We have tested no fluoride, whose gap may be several eV too narrow.", "r²SCAN+U can choose the wrong magnetic order, or give one to a crystal that really has none.", "Where Cu is beyond divalent, the gap and the moments can be false: r²SCAN with a U gave both to LaCuO₃, whose films are paramagnetic metals (Wang et al., arXiv:2504.07369, 2025)."], "caution": "The crystal's structure or ground state is in some doubt; see the notes after the results.", "values": {"sites": {"Li": {"Vzz_1e21_V_per_m2": 0.005, "asymmetry": 0.49, "isotope": "7Li", "quadrupole_coupling_size_MHz": 0.0051, "highest_NQR_line_MHz": 0.0026}, "Pb": {"Vzz_1e21_V_per_m2": 19.3, "asymmetry": 0.67}, "Cu": {"Vzz_1e21_V_per_m2": 22.7, "asymmetry": 0.2, "Vzz_axis": "along a (towards a neighbouring F)", "isotope": "63Cu", "quadrupole_coupling_size_MHz": 121, "highest_NQR_line_MHz": 60.7}, "F1": {"Vzz_1e21_V_per_m2": 14.9, "asymmetry": 0.14}, "F2": {"Vzz_1e21_V_per_m2": 10.6, "asymmetry": 0.33}, "F3": {"Vzz_1e21_V_per_m2": 11.4, "asymmetry": 0.67}}}, "structure": {"cell": {"a": 6.488, "b": 6.669, "c": 6.533}, "sites": [["Li", "4k", 0, 0, 0.2847], ["Pb", "2b", 0.5, 0, 0], ["Cu", "2c", 0.5, 0, 0.5], ["F", "4g", 0.187, 0, 0], ["F", "4h", 0.2126, 0, 0.5], ["F", "8n", 0, 0.2973, 0.246]], "relaxed_in": "r²SCAN+U (U = 3 eV on Cu)", "starting_structure": "a calculated one from the Alexandria database"}, "ground_state": {"method": "r²SCAN+U", "program": "dft", "energy_above_hull_meV_per_atom": 49, "magnetic_order": "antiferromagnetic"}, "notes_on_the_results": {"notes": ["By Löwdin's projections, Cu's d orbitals hold 9.15 electrons, and dxy + dx²−y² − (dxz + dyz)/2 − dz² is +0.80, with z along the axis of Vzz. These counts move charge from anions to cations, so they compare only between sites with like neighbours, and to about 0.03 electron. A positive imbalance makes Vzz more positive, but uneven p orbitals, which aren't counted, often outweigh it.", "The remaining notes are on the crystal's structure and ground state.", "The crystal's relaxation began in space group C2/m with 12 atoms in the primitive cell, and ended within 0.03 Å of the higher symmetry of space group Cmmm.", "The electrons with a U may settle in several states, and this is the lowest that a search found in this cell."]}, "run_times": {"this_property": ["r²SCAN+U single point with electric field gradients (24 atoms, 128 k-points, spin-polarised): 23 s on 16 vCPUs (Intel Xeon).", "r²SCAN+U single point (24 atoms, 128 k-points, spin-polarised): 15 s on 16 vCPUs (AMD EPYC).", "Together these used 10 vCPU-minutes."]}}